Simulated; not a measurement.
{"formula": "BaO", "space_group": "Fm-3m", "property": "the optical frequencies, with the atoms that move in each", "method": {"name": "lattice dynamics at Γ, starting from the crystal as relaxed in vdW-DF-cx", "program": "VASP 6.6.1", "run_in": "vdW-DF-cx", "as_run": ["VASP calculated the vibrations at Γ from displacements in vdW-DF-cx, for the relaxed crystal."], "in_general": "The harmonic frequencies at the zone centre of the primitive cell are calculated in the ground state's own method and magnetic order, for a metal or an insulator. They leave out the longitudinal shift, anharmonicity and the rest of the zone, so they can't show that a crystal is stable. Against 15 or more crystals' measurements, r²SCAN's and HSE06's highest frequency was typically 2 or 3% off, more if soft. Our DFT code gives the force constants, or VASP the forces on displaced atoms, from which our own scripts take them. The scripts impose the crystal's symmetry and the acoustic sum rule, and find the modes."}, "notes": ["VASP calculated the vibrations at Γ from displacements in vdW-DF-cx, for the relaxed crystal."], "structure": {"cell": {"a": 5.499}, "sites": [["Ba", "4a", 0, 0, 0], ["O", "4b", 0.5, 0.5, 0.5]], "relaxed_in": "vdW-DF-cx", "starting_structure": "a measured one from the Crystallography Open Database"}, "values": {"lowest_optical_vibration_at_Γ_in_cm⁻¹": 101, "highest_vibration_at_Γ_without_the_longitudinal_shift_in_cm⁻¹": 101}, "notes_on_the_results": {"notes": ["Optical vibrations at Γ in cm⁻¹: 101 (×3). Its kinetic energy is 90% O and 10% Ba. In a polar crystal these are the transverse frequencies.", "Each element's frequency in cm⁻¹, if one of its atoms moved in every primitive cell, all in step, with the other atoms held, as a root mean square over sites and directions: Ba 33 and O 96. That leaves out the forces between an atom and its own copies, the nearest 3.9 Å away, so an atom that moved alone could be far faster. The root mean square of all the frequencies at Γ, with the three acoustic ones as zero, is 71 cm⁻¹."]}, "run_times": {"this_calculation": ["VASP, vdW-DF-cx forces in one displaced cell for Γ phonons, 2 runs (2 atoms, 7×7×7 k-mesh): 18 to 26 s each on 16 vCPUs."]}}